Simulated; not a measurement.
{"formula": "Cs3Sr2PbBr9", "space_group": "P-3m1", "property": "orbital make-up of the electronic states", "method": {"name": "r²SCAN+rVV10, with Löwdin's projections of the states", "program": "our DFT code", "known_error": "In our tests on 61 crystals, our DFT code and VASP agreed within 0.05 eV on a centre and 1 point on a share nine times in ten, but another choice of orbitals often changes a share by 10 to 60% of itself, and typically moves a centre by 0.1 eV, or by 0.3 for an early metal's d and 0.7 for a metal's p."}, "notes": ["Our DFT code projects the states on free atoms' orbitals, made orthogonal by Löwdin's method, and our own script averages over energy, so counts and shares are approximate.", "A shell's centre is the mean energy of the middle 80% of its filled states, over all its element's atoms, and its marks are the means around their 10% and 90% points. Its count includes its share of the bonds, so a formally empty shell has one too.", "Energies are from the valence-band top, and states are counted down to −17 eV. A shell may have gaps between its marks, so its centre is a mean and needn't be a level. Weight in a distant band can pull a mark far out, and the centre too.", "The shares of the highest filled and the lowest empty state are means over any states that are degenerate with them. Those within 0.3 eV can differ, since a flatter band nearby can outweigh that state.", "The rest of the states lies in shells that aren't named, such as most elements' outer s, or in no orbital, as between the atoms. Most metals' empty p shells aren't projected on, so their neighbours' counts and shares take in part of that weight.", "The empty d shell of Sr is projected on for the shares, and not for the counts.", "The empty d shell of Cs isn't projected on, so the other atoms' shares take in part of that weight.", "The d shell of Sr is wide enough to take in part of the neighbours' states, so its weight in the filled states can be too high.", "These states are calculated without spin–orbit coupling, which would split Br 4p, Cs 5p and Pb 6p.", "The remaining notes are on the crystal's structure and ground state.", "Without spin–orbit coupling, the gap in r²SCAN+rVV10 of a halide of Tl or Pb is typically about 10% too narrow.", "With spin–orbit coupling a gap in r²SCAN+rVV10 is usually too narrow, so it needn't be nearer the real one than the gap without."], "structure": {"cell": {"a": 8.356, "c": 10.234}, "sites": [["Cs", "1a", 0, 0, 0], ["Cs", "2d", "1/3", "2/3", 0.3385], ["Sr", "2d", "1/3", "2/3", 0.8341], ["Pb", "1b", 0, 0, 0.5], ["Br", "3e", 0.5, 0, 0], ["Br", "6i", 0.1669, 0.8331, 0.666]], "relaxed_in": "r²SCAN+rVV10", "starting_structure": "a calculated one from the Alexandria database"}, "values": {"filled_shells": {"Cs 5p": {"electrons_per_atom": 6.0, "centre_eV": -7.2, "lower_mark_eV": -7.2, "upper_mark_eV": -7.2}, "Pb 6s": {"electrons_per_atom": 2.0, "centre_eV": -5.83, "lower_mark_eV": -7.8, "upper_mark_eV": -0.1}, "Pb 6p": {"electrons_per_atom": 1.4, "centre_eV": null, "lower_mark_eV": null, "upper_mark_eV": -2.1}, "Br 4p": {"electrons_per_atom": 5.7, "centre_eV": -1.27, "lower_mark_eV": -2.3, "upper_mark_eV": -0.6}}, "shares_within_0.3_eV_of_the_valence_band_top_percent": {"Br 4p": 74, "Pb 6s": 19, "Sr 4d": 3, "the rest": 3}, "shares_within_0.3_eV_of_the_conduction_band_bottom_percent": {"Pb 6p": 52, "Br 4p": 9, "Sr 4d": 6, "the rest": 33}, "shares_of_the_highest_filled_state_percent": {"Br 4p": 75, "Pb 6s": 19, "Sr 4d": 3, "the rest": 2}, "shares_of_the_lowest_empty_state_percent": {"Pb 6p": 55, "Br 4p": 7, "Sr 4d": 5, "the rest": 33}}, "ground_state": {"method": "r²SCAN+rVV10", "program": "our DFT code", "energy_above_hull_meV_per_atom": 48, "magnetic_order": "none"}, "notes_on_the_results": {"notes": ["Part of Pb 6p lies far down, among the s bands, which pull its lower mark down to −13.5 eV, and can pull its centre too, which comes out at −4.11 eV, so neither is given as a value.", "The highest energy at which Cs 5p holds most of the states is −7.17 eV, and the next band begins 0.30 eV above that."]}, "run_times": {"this_property": ["Our DFT code, r²SCAN+rVV10 single point with density of states, 2 runs (15 atoms, 48 k-points, 384-point k-mesh for the density of states): 39 to 44 s each on 16 vCPUs (Intel Xeon).", "Of these, the runs added for the analysis of the shells (methods run: r²SCAN+rVV10) used 12 vCPU-minutes.", "Of these, the runs added for the analysis of the band edges (methods run: r²SCAN+rVV10) used 10 vCPU-minutes.", "A calculation may also rest on runs that weren't added for it."]}}